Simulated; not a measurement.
{"property": "capture of carriers at a defect's level", "host": "monoclinic HfO₂", "formula": "HfO2", "space_group": "P2_1/c", "defect": "F on a site of O next to S on a site of O", "symbol": "F_O–S_O", "level": "(0/-1)", "lies_on": "site 2 of O's 2 kinds (3 Hf at a mean 2.08 Å in the crystal) and site 2 of O's 2 kinds (3 Hf at a mean 2.08 Å in the crystal)", "method": "Every value is calculated by DFT, and not measured, in our plane-wave PAW DFT code. Each is under its method's name: the screened hybrid HSE06; DD-r²SCAN, which is r²SCAN with a share of 1/ε∞ = 0.22 of unscreened exact exchange; the middle-range hybrid HISS; or plain r²SCAN, whose gap is too narrow. The cell has 144 sites, on r²SCAN's lattice, with one mean-value k-point and smooth cutoffs centred on 510 eV (HSE06 and HISS) and 570 eV (DD-r²SCAN and r²SCAN). Each charge's start came from a search of many sites, shapes and spins in r²SCAN and HSE06, on an earlier build. HSE06 relaxed those starts. To find two states that a downhill path joins, one charge's structure is then given the other charge and relaxed. Each method relaxed both states at those spins, and followed each along the line through the minima, with closed shells kept unpolarised. Lower electronic states were searched for at both minima's structures, and not at the other points. The points take a looser SCF tolerance than the default, which moved a test's energy by under 0.2 meV. Where the carrier leaves its orbital on the defect, the difference of the two curves is extended as a straight line. Levels have Kumagai and Oba's correction (Phys. Rev. B 89, 195205), and count from that method's own band edges. The ions beyond the cell are added, as a second vibration that a point charge displaces, to the relaxation energies, Huang–Rhys factors, light, barriers and cross-sections. Cross-sections follow Alkauskas, Yan and Van de Walle (Phys. Rev. B 90, 075202), on each method's anharmonic curves. All take HSE06's electron–phonon coupling with the bands within 26 meV of the edge, uncorrected for the cell's charge, and a point charge's Sommerfeld factor at HSE06's harmonic mean mass. That analysis is by our own code. There is no spin–orbit coupling, dispersion term, vibrational entropy or narrowing of the gap by vibrations.", "lab_check": {"result": "This kind missed most of the marks that were set before it was compared with measurements. Only its levels passed. The figures are HSE06's, mostly for Si, Ge and GaN, and no gate oxide or silicon nitride was checked.", "levels": "Passed in HSE06 and DD-r²SCAN, and missed in the other two. 55 of 57 were found, and missed by 0.13 eV on average (10% of the gap), and by up to 0.67. DD-r²SCAN's missed by 0.13, HISS's by 0.18 and r²SCAN's by 0.28. Differences within a host missed by 0.14 eV, which is 90% of their mean size, though those over 0.2 eV had the right sign in 93% of pairs. The only three in oxides (Ga₂O₃ and ZnO) were all about 0.4 eV too shallow (34 to 71% of their depth). HSE06's gaps of GaN and AlN are 8% too narrow, and the other hybrids' 5 to 16% too wide. Oxides' gaps may be further off.", "relaxation_energies": "Missed. 20 were too large by 0.17 eV on average (53% of the measured mean), as an offset and not a factor, and the other hybrids' were larger still. In GaN about 0.07 eV of that comes from how the measured ones are defined. Changes within a host were good to 28%, and those over 0.1 eV had the right sign in 96% of pairs. Ten phonon energies were 37% too low, largely as they leave out the ions beyond the cell.", "light": "Missed. All 16 energies were too low, by 0.45 eV on average (17%; DD-r²SCAN's missed by 12% and HISS's by 11%) and by up to 1.3 in ZnO, though changes over 0.2 eV within a host all had the right sign. Ten widths in GaN were within 11% on average, but their order was unreliable.", "cross_sections": "Missed badly. 30 of 44 got a value. The 16 that release under three times their relaxation energy were off by a median factor of 10, and by up to 10⁵. The other 14 were off by a median factor of about 6,000, and by up to 10¹⁰ or more, nearly all too low, as were all 7 at attractive centres.", "barriers": "Missed. The cross-sections' own had a value for only 11, which missed by 0.02 eV on average, or as much as their size. Of the 16 classical barriers on the curves, 8 were under 0.1 eV, and the rest were 0.12 to 2.3 eV. So a high barrier or a small cross-section here doesn't show that the real capture is slow."}, "known_error": "A random sample, of 69 levels of 25 defects, was repeated in HSE06 in a cell about twice as large, at one k-point. In gaps over 2 eV the levels moved by 0.3% of the gap on average, the relaxation energies by 1.5% of their mean and the barriers by 5% of theirs. In narrower gaps those were 1.3%, 7% and 27%, the last mostly in a few cases. Cross-sections typically moved under twofold, but at worst by over 10⁵ (in Ge). By the later, fuller set of those repeats, about one in nine distances between the minima, and one in seven Huang–Rhys factors, moved by 10% or more. Searching 26 crossings in all coordinates changed their barriers by about 20% of their mean, and lowered 5 by over 0.1 eV. In a small cell, VASP's HSE06 repeated 172 sums of the two relaxation energies to 0.3% of their mean in the wider gaps, and to 0.5% in the narrower. In one more it ended in another electronic state, and was 55% higher. A barrier that rests on an extended curve is rough. Searching 61 defects again, with three times the random moves, found a lower state at 7 of their 183 stable charges (4%).", "definitions": "Q is the mass-weighted distance along the straight line from the higher charge's minimum (x = 0) to the lower's (x = 1). A charge's relaxation energy is its energy at the other's structure above its own minimum. Its phonon energy is from the cell's curvature along Q about that minimum, and its Huang–Rhys factor counts the phonons in its relaxation. A barrier on the curves is the least classical energy at which the two states meet, with the carrier at its band's edge. Tunnelling or a crossing off the line can make a real activation energy far lower, and a repulsive centre's field adds to it. Marcus's is (released − λ)²/4λ, for the mean relaxation energy λ, where the two are within twofold. A capture is inverted if it releases more than the final charge's relaxation energy. Light's energies are vertical ones, between the level and that band's edge. They're given where they lie in the gap and both charges keep the carrier on the defect, and don't show that it glows. A width is at half height, for a Gaussian. It takes one vibration along the line for all those in the cell, and so is narrower than they would give wherever soft and stiff ones both take part. A cross-section is for direct capture by many phonons alone, into one final structure, and is the coefficient over √(3kT/m), with the density-of-states mass. It leaves out capture through excited or hydrogen-like states, other vibrations, Auger capture and light, so a real one can be far larger. The carrier is taken to be in its band, though many oxides trap holes by themselves. A host's atom between the sites, with an empty site beside it, has sometimes just swung aside by about 1 Å, with its bonds whole. A small v is a vacancy.", "notes_with_values_in_HSE06_unless_they_name_another_method": ["In this host HSE06 traps a hole with no defect, about 0.11 eV from its band's edge. So a defect binds one only by as much as its level is deeper than that.", "Some of these results are doubtful; see the notes after them."], "band_gap_eV": {"HSE06": 5.72, "DD-r²SCAN": 6.58, "HISS": 6.58, "r²SCAN": 4.59}, "level_above_valence_band_eV": {"HSE06": 5.54, "DD-r²SCAN": 6.09, "HISS": 6.34, "r²SCAN": 4.66}, "distance_between_the_minima_u½Å": {"HSE06": 2.13, "DD-r²SCAN": 2.3, "HISS": 2.43, "r²SCAN": 2.04}, "longest_move_of_an_atom_Å": {"HSE06": 0.15, "DD-r²SCAN": 0.14, "HISS": 0.15, "r²SCAN": 0.15}, "part_of_each_relaxation_energy_from_ions_beyond_the_cell_eV": 0.28, "states": [{"charge": 0, "net_spin_μB": 1, "structure_in_HSE06": "One F lies 0.34 Å from a 3-fold site of O, with 3 Hf at 2.14 to 2.30 Å, 5 O at 2.48 to 2.75 Å and 1 S at 2.63 Å. One S lies 0.75 Å from a 3-fold site of O, with 4 Hf at 2.40 to 3.02 Å, 1 F at 2.63 Å and 7 O at 2.73 to 3.01 Å. Those two atoms are 2.63 Å apart. Only an atom's twelve nearest neighbours are counted, and others may be as near as the last.", "relaxation_energy_eV": {"HSE06": 0.74, "DD-r²SCAN": 0.8, "HISS": 0.84, "r²SCAN": 0.58}, "phonon_energy_meV": {"HSE06": 28, "DD-r²SCAN": 27, "HISS": 27, "r²SCAN": 18}, "Huang_Rhys_factor": {"HSE06": 20.0, "DD-r²SCAN": 22.0, "HISS": 24.0, "r²SCAN": 20.0}}, {"charge": -1, "net_spin_μB": 0, "structure_in_HSE06": "One F lies on a 3-fold site of O, with 3 Hf at 2.11 to 2.30 Å, 4 O at 2.45 to 2.72 Å and 1 S at 2.61 Å. One S lies 0.70 Å from a 3-fold site of O, with 4 Hf at 2.39 to 3.06 Å, 1 F at 2.61 Å and 7 O at 2.74 to 3.05 Å. Those two atoms are 2.61 Å apart. Only an atom's twelve nearest neighbours are counted, and others may be as near as the last.", "relaxation_is_a_rough_one_from_an_extended_curve_in": "r²SCAN", "relaxation_energy_eV": {"HSE06": 0.58, "DD-r²SCAN": 0.64, "HISS": 0.67, "r²SCAN": 0.4}, "phonon_energy_meV": {"HSE06": 27, "DD-r²SCAN": 27, "HISS": 27, "r²SCAN": 22}, "Huang_Rhys_factor": {"HSE06": 14.0, "DD-r²SCAN": 17.0, "HISS": 18.0, "r²SCAN": 8.8}}], "electron_capture": {"reaction": "F_O–S_O(0) + e⁻ → F_O–S_O(-1)", "centre": "neutral", "energy_released_eV": {"HSE06": 0.18, "DD-r²SCAN": 0.49, "HISS": 0.24, "r²SCAN": -0.08}, "barrier_on_the_curves_eV": {"HSE06": 0.08, "DD-r²SCAN": 0.01, "HISS": 0.09}, "Marcus's_barrier_eV": {"HSE06": 0.09, "DD-r²SCAN": 0.02, "HISS": 0.09, "r²SCAN": 0.16}, "absorbed_light_that_frees_the_carrier_eV": {"HSE06": 0.92, "DD-r²SCAN": 1.29, "HISS": 1.08, "r²SCAN": 0.5}, "doubts_on_the_cross_section": "A value over 2.7e-14 cm² passes what s-wave scattering allows at 300 K, so it only shows that the capture is very fast.", "direct_multiphonon_cross_section_at_300_K_cm²": {"HSE06": 3.5e-15, "DD-r²SCAN": 5.8e-14, "HISS": 3.3e-15, "r²SCAN": 8.7e-17}, "its_range_among_the_hybrids_in_decades": 1.2, "in_HSE06": {"coupling_eV_per_u½Å": 0.066, "coupling_taken_at": "F_O–S_O(-1)", "Sommerfeld_factor_at_300_K": 1.0, "coefficient_at_300_K_cm³_per_s": 3.2e-08, "cross_section_cm²": {"150 K": 2.3e-15, "450 K": 4.6e-15}, "its_activation_energy_near_300_K_eV": 0.02}}, "hole_capture": {"reaction": "F_O–S_O(-1) + h⁺ → F_O–S_O(0)", "centre": "attractive", "energy_released_eV": {"HSE06": 5.54, "DD-r²SCAN": 6.09, "HISS": 6.34, "r²SCAN": 4.66}, "barrier_on_the_curves_eV": {"HSE06": "over 2.5", "DD-r²SCAN": "over 2.5", "HISS": "over 2.5", "r²SCAN": "over 2.5"}, "Marcus's_barrier_eV": {"HSE06": "over 2.5", "DD-r²SCAN": "over 2.5", "HISS": "over 2.5", "r²SCAN": "over 2.5"}, "emitted_light_eV": {"HSE06": 4.8, "DD-r²SCAN": 5.29, "HISS": 5.5, "r²SCAN": 4.08}, "its_width_at_0_K_eV": {"HSE06": 0.46, "DD-r²SCAN": 0.47, "HISS": 0.48, "r²SCAN": 0.43}, "doubts_on_the_cross_section": "In HSE06 the capture releases over three times its relaxation energy, where one vibration gives far too little, and other routes usually take over. An attractive centre often captures much faster through its hydrogen-like states.", "direct_multiphonon_cross_section_at_300_K_cm²": {"HSE06": "under 1e-24", "DD-r²SCAN": "under 1e-24", "HISS": "under 1e-24", "r²SCAN": "under 1e-24"}, "in_HSE06": {"coupling_eV_per_u½Å": 0.0073, "coupling_taken_at": "F_O–S_O(-1)", "Sommerfeld_factor_at_300_K": 15.0}}, "agreement_between_methods": {"the_level_lies": {"in the gap's upper half": "HSE06, DD-r²SCAN and HISS", "outside the gap": "r²SCAN"}, "the_lower_barrier_on_the_curves_is": {"the electron's": "HSE06, DD-r²SCAN, HISS and r²SCAN"}, "the_electron's_capture_is": {"not inverted": "HSE06, DD-r²SCAN, HISS and r²SCAN"}, "the_hole's_capture_is": {"inverted": "HSE06, DD-r²SCAN, HISS and r²SCAN"}, "range_of_λ_among_the_hybrids_as_percent_of_its_mean": 14}, "atoms_in_HSE06": {"orbital_that_takes_the_carrier": "By Löwdin's projections at x = 0.5 and one k-point, which can make like atoms differ, it has 36% on Hf3 (mostly d), 18% on Hf6 (mostly d), 8% on Hf8 (mostly d) and 8% on Hf7 (mostly d), and 9% on the half of the atoms that is furthest from the defect.", "bonds_and_near_distances_that_change_most_Å_from_0_to_-1": ["Hf3–O8 2.202 → 2.304", "Hf8–O9 2.124 → 2.050", "Hf3–O9 2.149 → 2.206", "Hf1–S1 3.478 → 3.531", "Hf6–O10 2.155 → 2.200", "Hf6–O11 2.051 → 2.096"], "columns": "atom | place at x = 0, in Å from the defect's middle | move to x = 1, in Å | moments at x = 0 and 1, in μB | Bader charges likewise", "nearest_atoms": ["F1 | 0.45 1.23 0.16 | -0.07 -0.03 0.05 | 0.02 0.00 | -0.82 -0.82", "S1 | -0.45 -1.23 -0.16 | 0.04 -0.03 -0.02 | 0.02 0.00 | -1.19 -1.19", "Hf1 | -1.51 2.08 -0.04 | -0.01 0.01 0.01 | 0.01 0.00 | 2.78 2.77", "Hf2 | 1.08 1.63 2.21 | 0.00 0.00 0.00 | 0.01 0.00 | 2.78 2.78", "Hf3 | 1.81 -0.49 -0.53 | 0.02 0.08 -0.06 | 0.40 0.00 | 2.39 2.16", "Hf4 | -1.53 -3.36 0.06 | 0.00 0.00 -0.01 | 0.01 0.00 | 2.67 2.66", "O1 | -0.68 2.63 1.86 | -0.01 0.01 0.01 | 0.00 0.00 | -1.37 -1.37", "O2 | 2.63 0.49 1.21 | 0.00 0.00 0.02 | 0.03 0.00 | -1.42 -1.42", "Hf5 | -0.96 -0.95 -2.64 | 0.01 -0.01 0.00 | 0.01 0.00 | 2.70 2.68", "O3 | -0.27 3.55 -0.73 | 0.00 0.00 0.00 | 0.00 0.00 | -1.35 -1.36", "O4 | 2.13 3.15 0.98 | -0.03 0.00 0.00 | 0.00 0.00 | -1.41 -1.41", "O5 | -2.51 -2.17 -1.67 | 0.00 0.00 0.00 | 0.00 0.00 | -1.41 -1.41", "O6 | -0.82 -2.77 2.09 | 0.00 0.00 0.00 | 0.00 0.00 | -1.36 -1.36", "O7 | 0.82 0.08 -2.32 | 0.00 -0.01 -0.02 | 0.01 0.00 | -1.37 -1.38", "O8 | 2.22 -2.05 0.96 | 0.01 -0.01 0.01 | 0.01 0.00 | -1.40 -1.40", "Hf6 | 3.69 2.02 -0.04 | -0.05 -0.03 -0.03 | 0.16 0.00 | 2.67 2.52", "O9 | 3.33 0.60 -1.59 | 0.13 0.01 -0.07 | 0.05 0.00 | -1.44 -1.44", "Hf7 | 1.96 1.60 -3.10 | 0.02 0.01 0.05 | 0.04 0.00 | 2.75 2.67", "O10 | 4.45 2.67 1.87 | -0.01 0.00 -0.01 | 0.00 0.00 | -1.36 -1.36", "O11 | 4.87 3.54 -0.75 | 0.00 0.00 -0.01 | 0.00 0.00 | -1.36 -1.36", "Hf8 | 4.18 -1.01 -2.69 | -0.02 -0.01 0.01 | 0.05 0.00 | 2.74 2.68"]}, "curves_in_HSE06": {"columns": "x | Q in u½Å | the cell's energy in eV above its own minimum, of F_O–S_O(0) | of F_O–S_O(-1). Brackets mark a point that the curve leaves out, as one charge's electrons are changing their state there or before it, and a dash one that wasn't obtained.", "points": ["-2.88 | -6.13 | 2.473 | –", "-1.34 | -2.86 | 0.439 | (0.729)", "-0.57 | -1.21 | 0.117 | (0.496)", "0.00 | 0.00 | 0.000 | 0.293", "0.25 | 0.53 | 0.026 | 0.184", "0.50 | 1.07 | 0.108 | 0.089", "0.75 | 1.60 | 0.250 | 0.024", "1.00 | 2.13 | 0.453 | 0.000", "1.62 | 3.45 | 1.229 | 0.165", "2.16 | 4.61 | 2.252 | 0.617", "2.72 | 5.80 | 3.638 | 1.409", "3.30 | 7.04 | 5.440 | 2.606"]}, "host_crystal": {"primitive_cell_Å": ["5.1136 0.0000 -0.0068", "0.0000 5.1816 0.0000", "-0.8647 0.0000 5.2237"], "supercell_matrix": [[-1, 2, -1], [1, 2, 1], [2, -1, -1]], "nearest_image_Å": 12.4, "means_over_directions_in_r²SCAN": {"optical_permittivity": 4.55, "static_permittivity": 17.6, "mean_longitudinal_optical_phonon_meV": 83}, "masses_of_one_band_and_valley_in_HSE06": {"electron": {"density_of_states": 1.6, "harmonic_mean": 1.3}, "hole": {"density_of_states": 3.1, "harmonic_mean": 2.7}}}, "notes_on_the_results": {"notes_with_values_in_HSE06_unless_they_name_another_method": ["F_O–S_O(0) is never the lowest charge (a negative U), by at least 0.05 eV: +1 and -1 are equal at 5.35 eV from the valence band's edge.", "This F_O–S_O(-1) lies 0.24 eV above the lowest that was found at that charge, and so is metastable. The level between the two charges' lowest states is at 5.29 eV from the valence band's edge.", "At the other charge's structure F_O–S_O(-1) has a lower electronic state than the one whose values are given: by 0.05 eV in HISS (net spin 0 μB).", "In r²SCAN the level lies outside the gap, so one of the two charges would give up its carrier to a band."]}, "run_times": ["HSE06 relaxation and search for lower electronic states in our DFT code, 4 runs (144 atoms): 40 to 43 s each on one H100.", "HSE06 in our DFT code: both charges' relaxations, the points of both curves, and the searches for lower electronic states (144 atoms): 276 s on one H100.", "HSE06 relaxation of the perfect supercell, and band edges in the primitive cell, in our DFT code (144 atoms): 19 s on one H200.", "HSE06 electron–phonon couplings with the band edges in our DFT code (144 atoms): 69 s on one H100.", "DD-r²SCAN in our DFT code: both charges' relaxations, the points of both curves, and the searches for lower electronic states (144 atoms): 488 s on one H100.", "DD-r²SCAN relaxation of the perfect supercell, and band edges in the primitive cell, in our DFT code (144 atoms): 26 s on one H200.", "HISS in our DFT code: both charges' relaxations, the points of both curves, and the searches for lower electronic states (144 atoms): 452 s on one H100.", "HISS relaxation of the perfect supercell, and band edges in the primitive cell, in our DFT code (144 atoms): 49 s on one H200.", "r²SCAN in our DFT code: both charges' relaxations, the points of both curves, and the searches for lower electronic states (144 atoms): 1,449 s on 32 vCPUs (Intel Xeon 6975P-C).", "r²SCAN relaxation of the perfect supercell, and band edges in the primitive cell, in our DFT code (144 atoms): 21 s on 32 vCPUs (AMD EPYC)."]}